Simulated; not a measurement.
{"formula": "RbHfTiN3", "space_group": "Cmcm", "property": "orbital make-up of the electronic states", "method": {"name": "r²SCAN, with Löwdin's projections of the states", "program": "our DFT code", "known_error": "In our tests on 61 crystals, our DFT code and VASP agreed within 0.05 eV on a centre and 1 point on a share nine times in ten, but another choice of orbitals often changes a share by 10 to 60% of itself, and typically moves a centre by 0.1 eV, or by 0.3 for an early metal's d and 0.7 for a metal's p."}, "notes": ["Our DFT code projects the states on free atoms' orbitals, made orthogonal by Löwdin's method, and our own script averages over energy, so counts and shares are approximate.", "A shell's centre is the mean energy of the middle 80% of its filled states, over all its element's atoms, and its marks are the means around their 10% and 90% points. Its count includes its share of the bonds, so a formally empty shell has one too.", "What a shell has below the lowest energy that is counted, as in the 2s bands of N, O and F, is left out, so its count can be short.", "Energies are from the valence-band top, and states are counted down to −12 eV, or −17 for Rb 4p. A shell may have gaps between its marks, so its centre is a mean and needn't be a level. Weight in a distant band can pull a mark far out, and the centre too.", "The shares of the highest filled and the lowest empty state are means over any states that are degenerate with them. Those within 0.3 eV can differ, since a flatter band nearby can outweigh that state.", "The rest of the states lies in shells that aren't named, such as most elements' outer s, or in no orbital, as between the atoms. Most metals' empty p shells aren't projected on, so their neighbours' counts and shares take in part of that weight.", "These states are calculated without spin–orbit coupling, which would split Hf 5d and Rb 4p.", "The remaining notes are on the crystal's structure and ground state.", "The gap in r²SCAN is typically 20 to 30% too narrow, by our tests."], "values": {"filled_shells": {"Rb 4p": {"electrons_per_atom": 5.9, "centre_eV": -10.26, "lower_mark_eV": -10.8, "upper_mark_eV": -9.4}, "Hf 5d": {"electrons_per_atom": 2.1, "centre_eV": -2.87, "lower_mark_eV": -5.2, "upper_mark_eV": -1.3}, "Ti 3d": {"electrons_per_atom": 2.3, "centre_eV": -2.55, "lower_mark_eV": -3.9, "upper_mark_eV": -1.1}, "N 2p": {"electrons_per_atom": 4.2, "centre_eV": -2.25, "lower_mark_eV": -3.9, "upper_mark_eV": -0.7}}, "shares_within_0.3_eV_of_the_valence_band_top_percent": {"N 2p": 91, "Ti 3d": 3, "Hf 5d": 2, "the rest": 4}, "shares_within_0.3_eV_of_the_conduction_band_bottom_percent": {"Ti 3d": 65, "Hf 5d": 29, "N 2p": 5, "the rest": 1}, "shares_of_the_highest_filled_state_percent": {"N 2p": 93, "Ti 3d": 2, "Hf 5d": 1, "the rest": 3}, "shares_of_the_lowest_empty_state_percent": {"Ti 3d": 66, "Hf 5d": 33, "the rest": 1}}, "structure": {"cell": {"a": 5.722, "b": 10.497, "c": 5.729}, "sites": [["Rb", "4c", 0, 0.2478, 0.25], ["Hf", "4c", 0, 0.5693, 0.25], ["Ti", "4c", 0, 0.937, 0.25], ["N", "4c", 0, 0.7629, 0.25], ["N", "8e", 0.2448, 0, 0]], "relaxed_in": "r²SCAN", "starting_structure": "a calculated one, made by putting other elements into a structure from the Materials Project or the Crystallography Open Database and relaxing it with the learned potential PET-OMat"}, "ground_state": {"method": "r²SCAN", "program": "our DFT code", "energy_above_hull_meV_per_atom": 15, "magnetic_order": "none"}, "notes_on_the_results": {"notes": ["The highest energy at which Rb 4p holds most of the states is −9.68 eV, and the next band begins 4.75 eV above that.", "The remaining notes are on the crystal's structure and ground state.", "The crystal's relaxation began in space group C2/c with 12 atoms in the primitive cell, and ended within 0.03 Å of the higher symmetry of space group Cmcm."]}, "run_times": {"this_property": ["Our DFT code, r²SCAN single point with density of states (12 atoms, 5×5×5 k-mesh, 1,210-point k-mesh for the density of states): 50 s on 16 vCPUs (Intel Xeon)."]}}